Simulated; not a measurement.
{"formula": "Sr2PdAs3", "space_group": "Fmmm", "property": "optical response and colour of a metal", "method": {"name": "r²SCAN+rVV10", "program": "dft", "known_error": "In our tests on 21 metals, its reflectance near 633 nm missed the measured one by 4 percentage points in the median, but by 19 to 28 in copper, TiN and AuAl₂, and in an earlier test by 38 in VN."}, "notes": ["The spectrum is that of independent particles, without local fields or spin–orbit coupling. The free electrons' damping isn't calculated, but taken as 0.1 eV. The transitions between bands are smeared by 0.1 eV, and their lifetimes, which would smooth peaks and dips, are left out.", "A reflectance is a flat surface's at normal incidence, and the colour is that of its mirror reflection in daylight. They and ε are means over polarisations. The film is free-standing and has that mean ε, and the sunlight is AM1.5G. The sphere is far smaller than the wavelength, and a value for a range is a mean over photon energy.", "The lowest plasmon is taken as the first energy at which ε₁ rises through zero with an ε₂ under 2, or under 5 if that zero is sharp. The strongest peak of energy loss can lie far higher. Over 8 eV ε₁ often grazes zero, so the plasmon can be many eV wide, and another zero could have counted. Its energy hasn't been tested against measurement."], "values": {"unscreened_plasma_energy_of_free_electrons_eV": 3.05, "least_unscreened_plasma_energy_over_polarisations_eV": 1.49, "polarisation_of_plasmon_and_onset": "along b", "lowest_plasmon_eV": 13.18, "interband_onset_eV": null, "reflectance_percent": {"450 nm": 45, "550 nm": 43, "633 nm": 38, "650 nm": 38}, "permittivity_at_633_nm": {"ε1": 9.6, "ε2": 11}, "interband_ε2": {"0.5 eV": 9.8, "0.75 eV": 18, "1 eV": 8.7, "1.25 eV": 7.4, "1.5 eV": 8.3, "2 eV": 11, "3 eV": 11, "5 eV": 7.3}, "colour_CIELAB": {"L*": 70, "a*": -4, "b*": -3, "C*": 5}, "sunlight_absorbed_by_an_opaque_piece_percent": 59, "daylight_through_a_10_nm_film_percent": 30, "width_of_hyperbolic_range_eV": 0.07, "absorption_of_a_small_sphere_in_water_um2_per_um3": {"400 to 700 nm": 12, "700 to 1350 nm": 6.2}, "mean_interband_ε2_from_800_to_2500_nm": 11}, "structure": {"cell": {"a": 8.796, "b": 9.317, "c": 14.305}, "sites": [["Sr", "8f", 0.25, 0.25, 0.25], ["Sr", "8g", 0.2428, 0, 0], ["Pd", "8i", 0, 0, 0.3235], ["As", "8i", 0, 0, 0.1537], ["As", "16m", 0, 0.2234, 0.4152]], "relaxed_in": "r²SCAN+rVV10", "starting_structure": "a calculated one from the Alexandria database"}, "ground_state": {"method": "r²SCAN+rVV10", "program": "dft", "energy_above_hull_meV_per_atom": 75, "magnetic_order": "none"}, "notes_on_the_results": {"notes": ["The free electrons' plasma energy is 3.05 eV (1.5 along a, 4.6 along b and 2.2 along c). The plasmon is given for light polarised along b, where the crystal conducts best. That polarisation's ε₁ first rises through zero at 1.21 eV, but with an ε₂ of 12 that is too damped to count as a plasmon. The lowest zero that is sharp, or has little loss, is the plasmon at 13.18 eV.", "Up to 8 eV, the mean ε₂ of the transitions between bands has local peaks of 19 at 0.7 eV and 16 at 2.4 eV. For light polarised along b, the ε₂ of the transitions between bands is already over 1 at 0.3 eV, the lowest energy that is looked at, so no onset is given. A clear window, in which it stays under 1 just above the plasmon, is looked for only where the plasmon lies under 5 eV.", "At 633 nm, by axis, ε is 7.8 + 5.9i along a, 8.8 + 16i along b and 12 + 11i along c. Depending on the polarisation, it reflects 29% along a, 45% along b and 39% along c, a contrast of 16 points.", "The absorption of a small sphere of it in water has no strong, clear peak between 0.5 and 5 eV, but rises to 57 μm² per μm³ by 5 eV. The sphere's plasmon needs ε₁ near −3.5 and a small ε₂.", "From 0.50 eV to 0.57 eV the crystal is hyperbolic: ε₁ is negative for one polarisation and positive for another, and in both larger in size than ε₂. The loss matters least at 0.53 eV, where ε is −4.1 + 7.9i along a, −65 + 20i along b and 22 + 20i along c. Its lower end is set by the positive ε₁, and just beyond it ε is 17 + 18i along c. Its upper end is set by the positive ε₁, and just beyond it ε is 27 + 27i along c."]}, "run_times": {"this_property": ["r²SCAN+rVV10 single point with independent-particle optics (12 atoms, 200 k-points, 100-point k-mesh for the optics, 196 bands, k·p interpolation between the k-points): 27 s on 16 vCPUs (AMD EPYC)."]}}